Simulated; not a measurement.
{"formula": "C6H14Mn2N2O10P2", "space_group": "P2_1/c", "property": "altermagnetism and spin splitting", "method": {"name": "r²SCAN+rVV10", "program": "dft", "known_error": "Its classing of a given order agreed with a second analysis for all 137 antiferromagnets in our tests, so it is as sure as the calculated order and structure."}, "notes": ["The remaining notes are on the crystal's structure and ground state.", "Without a U, the gap in r²SCAN+rVV10 of a compound with moments on an open d shell can be several times too narrow.", "r²SCAN+rVV10 can choose the wrong magnetic order, or give one to a crystal that really has none."], "values": {"is_altermagnet": false, "largest_spin_moment_within_a_sphere_μB": 4.14, "best_other_order_less_best_altermagnet_meV_per_magnetic_atom": -7.3}, "structure": {"cell": {"a": 6.007, "b": 10.63, "c": 10.313, "beta": 99.07}, "sites": [["N", "4e", 0.2057, 0.0697, 0.0118], ["H", "4e", 0.0504, 0.1958, 0.1254], ["H", "4e", 0.0856, 0.6799, 0.5387], ["H", "4e", 0.0671, 0.0188, 0.8202], ["H", "4e", 0.2981, 0.0325, 0.0985], ["H", "4e", 0.3062, 0.5692, 0.3868], ["H", "4e", 0.3036, 0.137, 0.9744], ["H", "4e", 0.26, 0.7151, 0.7693], ["Mn", "4e", 0.3843, 0.1119, 0.4083], ["C", "4e", -0.0018, 0.1286, 0.0469], ["C", "4e", 0.0721, 0.5529, 0.0378], ["C", "4e", 0.1503, 0.5283, 0.4088], ["P", "4e", 0.4687, 0.6543, 0.7703], ["O", "4e", 0.0146, 0.1174, 0.382], ["O", "4e", 0.2677, 0.5655, 0.0098], ["O", "4e", 0.3827, 0.1851, 0.6009], ["O", "4e", 0.4148, 0.513, 0.7509], ["O", "4e", 0.4368, 0.2059, 0.8487]], "relaxed_in": "r²SCAN+rVV10", "starting_structure": "a measured one from the Crystallography Open Database"}, "ground_state": {"method": "r²SCAN+rVV10", "program": "dft", "energy_above_hull_meV_per_atom": 157, "magnetic_order": "antiferromagnetic"}, "notes_on_the_results": {"notes": ["In the calculated order, spins are opposed in all of the Mn–Mn pairs at 3.22 Å. The real crystal's pattern can be another.", "It isn't an altermagnet, since an inversion takes one spin's atoms to the other's, which makes the two spins' bands the same at every k-point. Of the orders that were searched, the best altermagnet lies 7.3 meV per Mn higher. That compares the best order of each sort on the structure and k-points of the search's rougher runs, and so leaves out what each gains by relaxing."]}}